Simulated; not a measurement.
{"formula": "C14H9O10S2Yb", "space_group": "P-1", "property": "refractive index and optical absorption", "method": {"name": "r²SCAN+rVV10 by independent particles, moved to HSE06's gap, without excitons, local fields, phonons or spin–orbit coupling", "program": "dft", "known_error": "We have no test on compounds of ytterbium, and in our tests on 54 other crystals with direct gaps over 1.2 eV, it missed the refractive index measured below the gap by 3% on average."}, "notes": ["Spin–orbit coupling, which is left out, splits a partly filled f shell, and may change the gap and this spectrum markedly.", "The onsets share the error of HSE06's gap. We have no test on such magnets, and in our tests on 44 magnetic insulators of 3d metals HSE06 missed the measured gap by 0.7 eV on average.", "Coordinates of k are in the reciprocal axes of the conventional cell.", "The remaining notes are on the crystal's structure and ground state.", "r²SCAN binds trivalent Yb too weakly, by about 0.6 eV for each Yb atom beyond its usual error, and divalent YbCl₂ by 0.4, in our tests against measurement. It also puts Yb's filled 4f levels too high, which narrows the gap of a compound of divalent Yb or closes it.", "Beside the open 4f shell of trivalent Ce, Eu or Yb, the gap in r²SCAN+rVV10 usually opens at the 4f levels, and was 4 to 8 times too narrow in our tests on five oxides.", "r²SCAN+rVV10 can choose the wrong magnetic order, or give one to a crystal that really has none."], "caution": "Some of these results are doubtful; see the notes after them.", "values": {"refractive_index_at_long_wavelengths": 1.74, "electronic_permittivity": 3.04, "refractive_index_at_589_nm": 1.78, "refractive_index_at_589_nm_by_polarisation": {"at 29° from a": 1.56, "at 4° from b": 1.87, "at 31° from c": 1.89}, "birefringence_at_long_wavelengths": 0.299, "birefringence_at_589_nm": 0.328, "abbe_number": 31, "onset_of_direct_absorption_at_1_per_μm_eV": 3.88, "onset_above_band_gap_eV": 0.57, "onset_of_direct_absorption_at_10_per_μm_eV": 5.13, "direct_absorption_at_589_nm_per_μm": 0, "efficiency_of_an_ideal_solar_cell_0.5_μm_thick_by_direct_absorption_percent": 0.4}, "structure": {"cell": {"a": 7.289, "b": 7.838, "c": 13.235, "alpha": 87.66, "beta": 87.92, "gamma": 85.13}, "sites": [["Yb", "2i", 0.1702, 0.3236, 0.4856], ["H", "2i", 0.0094, 0.3172, 0.2217], ["H", "2i", 0.028, 0.7658, 0.226], ["H", "2i", 0.1662, 0.5998, 0.6129], ["H", "2i", 0.2045, 0.7665, 0.0631], ["H", "2i", 0.2952, 0.6316, 0.9335], ["H", "2i", 0.3546, 0.0104, 0.3999], ["H", "2i", 0.4792, 0.0795, 0.7737], ["H", "2i", 0.461, 0.6306, 0.7682], ["H", "2i", 0.4883, 0.8616, 0.605], ["C", "2i", 0.0074, 0.0408, 0.2327], ["C", "2i", 0.0498, 0.1959, 0.1871], ["C", "2i", 0.0612, 0.8855, 0.1888], ["C", "2i", 0.1479, 0.1963, 0.095], ["C", "2i", 0.161, 0.8865, 0.0975], ["C", "2i", 0.1917, 0.3621, 0.0465], ["C", "2i", 0.2045, 0.0404, 0.0502], ["C", "2i", 0.2917, 0.3579, 0.9469], ["C", "2i", 0.3109, 0.0365, 0.9529], ["C", "2i", 0.3338, 0.5112, 0.8983], ["C", "2i", 0.3459, 0.202, 0.9016], ["C", "2i", 0.4275, 0.511, 0.8053], ["C", "2i", 0.4384, 0.2011, 0.8076], ["C", "2i", 0.4775, 0.3554, 0.7602], ["O", "2i", 0.0234, 0.11, 0.4194], ["O", "2i", 0.0771, 0.54, 0.5793], ["O", "2i", 0.1507, 0.1285, 0.6208], ["O", "2i", 0.146, 0.4971, 0.0872], ["O", "2i", 0.2714, 0.8333, 0.6588], ["O", "2i", 0.3155, 0.4907, 0.3687], ["O", "2i", 0.298, 0.8027, 0.3707], ["O", "2i", 0.3711, 0.9007, 0.9167], ["O", "2i", 0.3823, 0.1269, 0.4134], ["O", "2i", 0.4321, 0.3674, 0.5679], ["S", "2i", 0.1082, 0.9526, 0.6477], ["S", "2i", 0.4162, 0.6454, 0.3622]], "relaxed_in": "r²SCAN+rVV10", "starting_structure": "a measured one from the Crystallography Open Database"}, "ground_state": {"method": "r²SCAN+rVV10", "program": "dft", "energy_above_hull_meV_per_atom": 189, "magnetic_order": "antiferromagnetic", "kind_of_order_is_decided_in_this_method": false}, "notes_on_the_results": {"notes": ["The shift to HSE06's gap, of 2.48 eV, is probably set by d or f levels. It would then be false for the other transitions, and this spectrum far from the real one.", "Every transition is moved up by 2.48 eV, which makes the least direct gap 3.38 eV, as in HSE06. The band gap in HSE06 is 3.31 eV, and without phonons nothing is absorbed between the two.", "The transition across r²SCAN+rVV10's least direct gap, at the zone-boundary point k = (0, 0, 0.5), is forbidden or nearly so: its Kane energy 2|p|²/m is under 0.01 eV. No transition at that point up to 3.0 eV higher has a mean Kane energy of 1 eV.", "Direct absorption that is under 1 per μm, but can still matter in a thick piece, begins at the least direct gap of 3.38 eV.", "Some polarisation reaches 1 per μm at 3.59 eV, and each has done so by 4.82 eV. But they don't all reach it at once until 5.12 eV.", "Up to 10 eV, the mean ε₂, smoothed by 0.1 eV, has peaks of 2.6 at 5.7 eV, 3.7 at 6.6 eV and 2.3 at 7.4 eV.", "The shift exceeds the gap that it corrects, so the strength of the absorption near the edge is uncertain. Where that absorption is strong, the index is uncertain too, even at long wavelengths. In a magnet one shift for all transitions is crude, and those within an ion's own shell, which colour many such crystals, are missing. Local fields, which are strong in a molecule or a molecular ion, would lower the index most along its bonds, and can halve the birefringence, though they hardly changed a carbonate's. r²SCAN+rVV10 misplaces the f levels of Yb, so the transitions from or to them are unreliable.", "The remaining notes are on the crystal's structure and ground state.", "Its volume ends 5% smaller than in the measured structure from which it began.", "The magnetic order is undecided, since the lowest states are too close to rank with confidence."]}, "run_times": {"this_property": ["HSE06 single point with band energies (72 atoms, 12 k-points, bands at 6 k-points, spin-polarised): 28 min on 32 vCPUs (AMD EPYC).", "r²SCAN+rVV10 single point with independent-particle optics, 2 runs (72 atoms, 60 k-points, spin-polarised): 12 min (1 k-point for the optics, 97 empty bands) and 2.8 h (189 empty bands, k·p interpolation between the k-points) on 16 vCPUs.", "Together these used 63 vCPU-hours."]}}